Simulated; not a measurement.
{"formula": "SrRhAuGa2", "space_group": "P4/nmm", "property": "electric field gradients and quadrupole couplings", "method": {"name": "r²SCAN", "program": "dft", "known_error": "These runs use's own PAW data, which differ from the ground state's."}, "notes": ["The gradients are for atoms at rest. Vzz is the tensor's principal value of largest size. A coupling is the size of eQVzz/h, for the isotope's tabulated quadrupole moment Q (Stone, IAEA, INDC(NDS)-0833, 2021). A site's number counts its element's sites in the structure's order.", "Spin–orbit coupling is left out, which can move the gradients at and beside Au. In our tests it moved some heavy elements' by next to nothing, and Bi's in Bi₂Se₃ by over half."], "caution": "Some of these results are doubtful; see the notes after them.", "structure": {"origin_choice": 2, "cell": {"a": 4.376, "c": 10.542}, "sites": [["Sr", "2c", 0.25, 0.25, 0.2346], ["Rh", "2a", 0.75, 0.25, 0], ["Au", "2c", 0.25, 0.25, 0.6395], ["Ga", "2b", 0.75, 0.25, 0.5], ["Ga", "2c", 0.25, 0.25, 0.8912]], "relaxed_in": "r²SCAN", "starting_structure": "a calculated one from the Open Quantum Materials Database"}, "values": {"sites": {"Sr": {"Vzz_1e21_V_per_m2": -0.1, "asymmetry": 0.0, "isotope": "87Sr", "quadrupole_coupling_size_MHz": 0.721, "highest_NQR_line_MHz": 0.12}, "Rh": {"Vzz_1e21_V_per_m2": 6.75, "asymmetry": 0.0}, "Au": {"Vzz_1e21_V_per_m2": -5.74, "asymmetry": 0.0, "Vzz_axis": "along c (towards a neighbouring Ga)", "isotope": "197Au", "quadrupole_coupling_size_MHz": 76.0, "highest_NQR_line_MHz": 38.0}, "Ga1": {"Vzz_1e21_V_per_m2": -2.98, "asymmetry": 0.0, "isotope": "69Ga", "quadrupole_coupling_size_MHz": 12.3, "highest_NQR_line_MHz": 6.17}, "Ga2": {"Vzz_1e21_V_per_m2": 0.59, "asymmetry": 0.0, "isotope": "69Ga", "quadrupole_coupling_size_MHz": 2.42, "highest_NQR_line_MHz": 1.21}}}, "ground_state": {"method": "r²SCAN", "program": "dft", "energy_above_hull_meV_per_atom": 15, "magnetic_order": "none"}, "notes_on_the_results": {"notes": ["At Au, a coarser mesh of k-points changes the gradient by 6%.", "By Löwdin's projections in the DFT code, Au's d orbitals hold 9.56 electrons, and dxy + dx²−y² − (dxz + dyz)/2 − dz² is −0.01, with z along the axis of Vzz. These counts move charge from anions to cations, so they compare only between sites with like neighbours, and to about 0.03 electron. A positive imbalance makes Vzz more positive, but uneven p orbitals, which aren't counted, often outweigh it.", "The gradient at Au is less sure than the known error says. Those of linear gold(I) were 11 to 38% too small, and those of square-planar gold(III) up to 1.9 mm/s off, most of all where the measured one is near zero.", "At Sr, Rh, Ga1 and Ga2, a coarser mesh of k-points may change the gradient by up to a quarter, or by 0.04 × 10²¹ V/m² where it is small."]}, "run_times": {"this_property": ["r²SCAN single point with electric field gradients (10 atoms, 1,960 k-points): 3.2 min on 4 vCPUs (Intel Xeon).", "r²SCAN single point with electric field gradients on a coarser k-mesh as a check (10 atoms, 968 k-points): 19 s on 4 vCPUs (Intel Xeon).", "r²SCAN single point (10 atoms, 432 k-points): 26 s on 4 vCPUs (AMD EPYC).", "Together these used 16 vCPU-minutes."]}}